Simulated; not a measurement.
{"formula": "CoSi", "space_group": "P2_13", "property": "dilute substitutional solute", "of": {"solute": "Sc"}, "method": {"name": "r²SCAN supercell, relaxed in a fixed cell and corrected for its strain", "program": "dft", "known_error": "In pure non-magnetic metals, plain r²SCAN missed 22 measured heats of solution by 0.13 eV on average and up to 0.5, 32 changes of volume by 0.6 Å³ and up to 3.8, with transition metals' the worst, and 18 bindings with a vacancy by 0.07 eV and up to 0.2, and all three heats at saturation were 0.3 to 0.7 eV too high; no compound was checked."}, "notes": ["One atom of Sc took the place of one of Si or Co in a supercell of 72 atoms that repeats every 9.8 Å, and the atoms were relaxed in the fixed cell. Each of two unlike sites was calculated.", "No site between the atoms was calculated. Each relaxation kept its starting symmetry, so a lower form with less would have been missed. Zero-point motion and the entropy of vibrations are left out."], "caution": "Some of these results are doubtful; see the notes after them.", "values": {"replaces": "Si", "heat_of_solution_from_its_element_eV": 0.16, "chemical_potential_of_the_replaced_atom_for_that_heat_from_its_element_eV": -0.96, "heat_of_solution_at_saturation_eV": 1.88, "change_of_volume_Å3_per_solute_atom": 8.7}, "structure": {"cell": {"a": 4.383}, "sites": [["Co", "4a", 0.1043, 0.1043, 0.1043], ["Si", "4a", 0.4064, 0.4064, 0.4064]], "relaxed_in": "r²SCAN", "starting_structure": "a measured one from the Crystallography Open Database"}, "ground_state": {"method": "r²SCAN", "program": "dft", "energy_above_hull_meV_per_atom": 0, "magnetic_order": "none"}, "notes_on_the_results": {"notes": ["Its heat of solution on Si is 0.16 eV, counted from hcp Sc (space group P6_3/mmc, ferromagnetic in r²SCAN, unlike the real metal; the moments lower it by about 40 meV per atom). That is for the growth of the host that favours the solute most, with a chemical potential, counted from the element at 0 K, of −0.96 eV for Si, in equilibrium with elemental Co. It would be 1.92 eV on Co, in the growth that favours each. At saturation the heat on Si is 1.88 eV, with chemical potentials, counted from the elements at 0 K, of −1.68 eV for Sc and −0.92 eV for Si, in equilibrium with solid ScCo₂Si₂ from the Materials Project and solid ScCo₆Si₄ (structure by analogy). The higher that is, the less dissolves.", "Relaxing moves the nearest atoms: 7 Co by 0.11 Å outwards on average; 6 Si by 0.01 Å outwards on average. By the cell's stress and the host's bulk modulus, each atom of Sc would swell the crystal by 8.7 Å³, or 83% of a mean atom's volume. For the fixed cell's strain, 0.05 eV has been taken off its energy there. For so large a misfit, larger cells changed the heats by up to 0.2 eV in our tests. The Sc has next to no moment.", "The remaining notes are on the crystal's structure and ground state.", "Learned potentials relaxed some other structures of this formula and put them higher, and DFT didn't calculate them, so one may still be lower."]}, "run_times": {"this_property": ["Choice of a supercell: 2 s on 16 vCPUs (AMD EPYC).", "r²SCAN single point, 3 runs (8 atoms, 1,944 k-points): 4 s each on one H100 GPU, summing to 11 s.", "r²SCAN single point, 4 runs (72 atoms): from 2.2 min (3×3×3 k-mesh, spin-polarised) to 7.0 min (6×6×6 k-mesh) on 16 vCPUs (AMD EPYC), summing to 18 min.", "r²SCAN relaxation in a fixed cell, 4 runs (72 atoms, 3×3×3 k-mesh): from 66 s (5 steps) to 2.0 min (6 steps) on 16 vCPUs (AMD EPYC), summing to 5.9 min.", "Together these used 6.5 vCPU-hours and 11 s of an H100.", "Its runs, timed or not, include those on the perfect crystal, but not any shared ones behind its elements' energies and its competing phases."]}}